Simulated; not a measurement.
{"series": "H2* + Br* → HBr* + H*, on the clean faces of conductors", "what_changes": "the face", "about": "These values are gathered from the members' own records, and the series may have further members that aren't given here. A pair of members is compared in the methods that have both. The methods disagree on it if two put it in opposite orders, each by more than any stated margin, and it's otherwise too close to tell if one is within that margin. Signs are counted likewise. A percentage is null where the mean size is within the margin. Agreement between methods doesn't show that they're right.", "quantities": [{"quantity": "the reaction's energy, in eV", "methods_and_checks": ["Plane-wave PAW DFT. rev-vdW-DF2 made the structures and vibrations, from starts that learned potentials proposed, and r²SCAN+rVV10, optB88-vdW and RPBE are single points on those structures. optB88-vdW is close kin to rev-vdW-DF2, so their agreement shows little, and RPBE has no dispersion, so it binds large fragments too weakly. A star marks what is adsorbed. Each fragment is alone in its cell on a clean face, where a film that grows is crowded and rough. Energies are electronic, with no zero-point energy unless they say so. Against 9 binding energies of H, O and small molecules on Ru, Rh and Ir, derived from measurements, the mean absolute error was 0.33 eV (29% of the mean size) in rev-vdW-DF2, 0.49 (43%) in r²SCAN+rVV10, 0.33 (29%) in optB88-vdW and 0.29 (25%) in RPBE. In rev-vdW-DF2, all of them were too strong. RPBE's error is mostly that of NH₃ and two alkanes, which it binds too weakly or not at all. In rev-vdW-DF2, 7 differences between them of over 0.2 eV (0.61 on average) were 25% off, and 100% had the right sign. So rev-vdW-DF2 missed our pass mark (0.2 eV and 25%, with differences under 50% off and 85% right in sign). Trends between faces are barely tested. No measured case had a halogen, a precursor or a large ligand, or was on Mo or a compound."], "members": [{"member": "Al₃Sc(111)", "rev-vdW-DF2": 1.31, "r²SCAN+rVV10": 1.3, "optB88-vdW": 1.33, "RPBE": 1.19}, {"member": "Al₃Ta(110)", "rev-vdW-DF2": 1.54, "r²SCAN+rVV10": 1.58, "optB88-vdW": 1.59, "RPBE": 1.55}, {"member": "Al₃Ti(110)", "rev-vdW-DF2": 1.16, "r²SCAN+rVV10": 1.19, "optB88-vdW": 1.22, "RPBE": 1.23}, {"member": "C49-TiSi₂(021)", "rev-vdW-DF2": 0.98, "r²SCAN+rVV10": 0.97, "optB88-vdW": 0.99, "RPBE": 0.85}, {"member": "C54-TiSi₂(111)", "rev-vdW-DF2": 0.71, "r²SCAN+rVV10": 0.69, "optB88-vdW": 0.74, "RPBE": 0.72}, {"member": "C54-TiSi₂(131)", "rev-vdW-DF2": 1.56, "r²SCAN+rVV10": 1.61, "optB88-vdW": 1.64, "RPBE": 1.55}, {"member": "D0₂₃-ZrAl₃(110)", "rev-vdW-DF2": 1.4, "r²SCAN+rVV10": 1.46, "optB88-vdW": 1.45, "RPBE": 1.44}, {"member": "HfSi(210)", "rev-vdW-DF2": 1.38, "r²SCAN+rVV10": 1.43, "optB88-vdW": 1.46, "RPBE": 1.42}, {"member": "Mo(110)", "rev-vdW-DF2": 1.55, "r²SCAN+rVV10": 1.65, "optB88-vdW": 1.57}, {"member": "Mo(111)", "rev-vdW-DF2": 1.59, "r²SCAN+rVV10": 1.73, "optB88-vdW": 1.6, "RPBE": 1.46}, {"member": "Mo(321)", "rev-vdW-DF2": 1.64, "r²SCAN+rVV10": 1.77, "optB88-vdW": 1.67, "RPBE": 1.67}, {"member": "Mo₃Si(110)", "rev-vdW-DF2": 1.18, "r²SCAN+rVV10": 1.19, "optB88-vdW": 1.22, "RPBE": 1.17}, {"member": "Mo₅Si₃(110)", "rev-vdW-DF2": 1.01, "r²SCAN+rVV10": 1.0, "optB88-vdW": 1.05, "RPBE": 0.95}, {"member": "ScSi(010)", "rev-vdW-DF2": 2.04, "r²SCAN+rVV10": 2.19, "optB88-vdW": 2.1, "RPBE": 2.09}, {"member": "TaSi₂(10-12)", "rev-vdW-DF2": 0.9, "r²SCAN+rVV10": 0.9, "optB88-vdW": 0.92, "RPBE": 0.83}, {"member": "TiSi(210)", "rev-vdW-DF2": 1.16, "r²SCAN+rVV10": 1.17, "optB88-vdW": 1.24, "RPBE": 1.17}, {"member": "W(110)", "rev-vdW-DF2": 1.47, "r²SCAN+rVV10": 1.59, "optB88-vdW": 1.45, "RPBE": 1.33}, {"member": "ZrSi₂(021)", "rev-vdW-DF2": 1.05, "r²SCAN+rVV10": 1.1, "optB88-vdW": 1.04, "RPBE": 0.96}, {"member": "hexagonal MoSi₂(10-11)", "note": "Br* moves an atom of the slab by 0.8 Å, so it doesn't simply lie on the face as that was cut.", "rev-vdW-DF2": 0.78, "r²SCAN+rVV10": 0.79, "optB88-vdW": 0.81, "RPBE": 0.66}, {"member": "tetragonal MoSi₂(110)", "rev-vdW-DF2": 1.39, "r²SCAN+rVV10": 1.48, "optB88-vdW": 1.4, "RPBE": 1.39}, {"member": "tetragonal MoSi₂(112)", "rev-vdW-DF2": 0.8, "r²SCAN+rVV10": 0.79, "optB88-vdW": 0.83, "RPBE": 0.83}, {"member": "tetragonal WSi₂(112)", "rev-vdW-DF2": 0.79, "r²SCAN+rVV10": 0.78, "optB88-vdW": 0.82, "RPBE": 0.82}, {"member": "β-Mo₂N(001)", "rev-vdW-DF2": 1.84, "r²SCAN+rVV10": 2.04, "optB88-vdW": 1.9, "RPBE": 1.68}, {"member": "γ-TiAl(110)", "rev-vdW-DF2": 0.63, "r²SCAN+rVV10": 0.6, "optB88-vdW": 0.7, "RPBE": 0.72}]}, {"quantity": "the barrier, as the rise from the reactants to the highest of them, the top and the products, in eV"}]}